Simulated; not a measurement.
{"formula": "Ca5Sn2P6", "space_group": "Pbam", "property": "relaxed structure and formation energy", "method": {"name": "r²SCAN", "program": "dft", "known_error": "On compounds other than oxides and halides in our tests, it missed measured formation enthalpies by 0.06 eV per atom and volumes by 1.6% on average. Its competing phases and elements may have used any of our builds. Put on one zero, their energies agreed within 0.13 meV per atom in nine of ten, but about one magnetic run in fifty ended in another state."}, "notes": ["A learned potential took the relaxation's first steps, and DFT finished it. No distortion of lower symmetry was looked for, except any that an order of spins or orbitals brings, so the crystal may be unstable against one.", "The values with spin–orbit coupling rest on a further run, with no atom moved. All the others leave it out.", "The hull is built from a list of measured and predicted phases of these elements, in the same method. Most of those were relaxed by a learned potential and then loosely by DFT, which in a few left the potential's cell as it was.", "A label such as Ca1 counts that element's sites, in the structure's order.", "The formation energy is relative to fcc Ca, grey Sn and black P (measured enthalpies usually start from red P or else from white P, which lies higher).", "Our list of phases has no other structure of this formula, so none was compared."], "structure": {"cell": {"a": 11.554, "b": 13.368, "c": 4.018}, "sites": [["Ca", "2a", 0, 0, 0], ["Ca", "4g", 0.1196, 0.2385, 0], ["Ca", "4g", 0.125, 0.57, 0], ["Sn", "4h", 0.2162, 0.8946, 0.5], ["P", "4g", 0.1305, 0.803, 0], ["P", "4h", 0.0694, 0.3871, 0.5], ["P", "4h", 0.1699, 0.0786, 0.5]], "relaxed_in": "r²SCAN", "before_relaxation": {"source": "a calculated one from the Open Quantum Materials Database", "space_group": "Pbam", "cell": {"a": 11.657, "b": 13.285, "c": 4.031}, "sites": [["Ca", "2a", 0, 0, 0], ["Ca", "4g", 0.1203, 0.2402, 0], ["Ca", "4g", 0.127, 0.5683, 0], ["Sn", "4h", 0.2135, 0.893, 0.5], ["P", "4g", 0.1282, 0.7995, 0], ["P", "4h", 0.0714, 0.3915, 0.5], ["P", "4h", 0.1681, 0.0798, 0.5]]}}, "values": {"formation_energy_eV_per_atom": -1.016, "energy_above_hull_meV_per_atom": 2, "cohesive_energy_eV_per_atom": 3.88, "band_gap_eV": 0.85, "gap_is_direct": false, "least_direct_gap_eV": 0.93, "density_g_per_cm3": 3.34, "volume_Å3_per_atom": 23.87, "magnetic_order": "none", "formation_energy_with_spin_orbit_eV_per_atom": -1.015, "band_gap_with_spin_orbit_eV": 0.85, "least_direct_gap_with_spin_orbit_eV": 0.93, "dimensions_of_bonding": 3, "is_polar": false, "nearest_neighbours_Å": {"Sn–P": 2.48, "Ca–P": 2.88}, "neighbours": {"Ca1": "6 P (4 at 3.00 and 2 at 3.04 Å) [CaP₆ octahedron, angles 84 to 96°]", "Ca2": "6 P at 2.88 to 3.01 Å [CaP₆ octahedron, angles 84 to 94°]", "Ca3": "7 P (2 at 3.07, 3 at 3.11 and 2 at 3.23 Å)", "Sn": "4 P (1 at 2.48, 1 at 2.52 and 2 at 2.55 Å) [SnP₄ tetrahedron, angles 104 to 113°]", "P1": "2 Sn at 2.55 Å (104° apart) and 4 Ca at 2.94 to 3.11 Å", "P2 and P3": "1 Sn at 2.48 to 2.52 Å and 6 Ca at 2.88 to 3.23 Å"}, "shortest_distances_of_other_pairs_Å": {"Ca–Ca": 3.44, "Ca–Sn": 3.46}, "lowest_mixture_of_other_formulas": [{"formula": "CaP", "space_group": "P-62m", "share_of_atoms": 0.513, "formation_energy_eV_per_atom": -1.283, "structure_is_from": "the Materials Project"}, {"formula": "Ca5P8", "space_group": "C2/m", "share_of_atoms": 0.333, "formation_energy_eV_per_atom": -1.081, "structure_is_from": "the Materials Project"}, {"formula": "Sn", "share_of_atoms": 0.154}], "energy_above_that_mixture_meV_per_atom": 2}, "notes_on_the_results": {"notes": ["Through its 6 P, Ca1 shares faces with 2 Ca, edges with 4 Ca and 4 Sn, and corners with 12 Ca (Ca–P–Ca 125 to 157°). Through its 6 P, Ca2 shares faces with 3 Ca, edges with 3 Ca and 2 Sn, and corners with 11 Ca (Ca–P–Ca 125 to 156°) and 4 Sn. Through its 7 P, Ca3 shares faces with 5 Ca, edges with 4 Ca and 2 Sn, and corners with 9 Ca and 4 Sn. Through its 4 P, Sn shares edges with 6 Ca, and corners with 8 Ca and 2 Sn (Sn–P–Sn 104°).", "The relaxed crystal is itself among the listed phases, one built by analogy with a form of Ca₅Sn₂As₆.", "No moments survive from a start with parallel spins.", "The band gap is indirect, from a point near k = (0, 0, 0.14) to Γ. At their nearest, the two edges' k-points lie 0.22 Å⁻¹ apart. The least direct gap lies at Γ. Here k is in the reciprocal axes of the conventional cell.", "At its size, the gap in r²SCAN is typically 20 to 40% too narrow, by our tests, and can be under half the real one."]}, "run_times": {"relaxation_and_ground_state": ["The learned potential PET-MAD, first guess at the structure, which DFT may not use (26 atoms): 15 s on 4 vCPUs (AMD EPYC).", "r²SCAN single point, 2 runs (26 atoms, 20 k-points): 21 s and 27 s (spin-polarised) on 4 vCPUs (AMD EPYC).", "r²SCAN single point (26 atoms, 72 k-points): 11 s on 16 vCPUs (AMD EPYC).", "r²SCAN relaxation (26 atoms, 32 k-points, 7 steps): 18 s on 16 vCPUs (AMD EPYC).", "r²SCAN single point with band energies, 3 runs (26 atoms, 40 k-points): from 15 s (bands at 7 k-points) to 26 s (bands at 75 k-points) on 16 vCPUs (AMD EPYC), summing to 57 s.", "r²SCAN+SOC single point with band energies (26 atoms, 20 k-points, bands at 14 k-points): 31 s on 16 vCPUs (AMD EPYC).", "Together these used 35 vCPU-minutes."]}}